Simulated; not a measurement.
{"material": "amorphous Zr₀.₉Hf₀.₁O₁.₇₁N₀.₁₉ on AlGaAs₂", "family": "amorphous insulators on silicon, germanium and other cubic channels", "design": {"channel": "AlGaAs2", "host": "Zr", "guest": "Hf", "share": 0.1, "nitrogen": 0.1}, "what": "one periodic stack of amorphous Zr₀.₉Hf₀.₁O₁.₇₁N₀.₁₉ and AlGaAs₂(001), with two interfaces", "formula": "Al24Ga24Hf4Zr40As40N10O85", "method": "A stack is periodic, with two abrupt interfaces on AlGaAs₂(001), and has no native oxide, interlayer, hydrogen or fixed charge. Both of the channel's faces end in Al and Ga. The insulator has just enough extra anions to take the electrons of the faces' cut bonds. The channel is an unstrained, ordered cell of eight atoms, and not a random alloy. The insulator was melted and quenched between the faces by the learned potential PET-MAD, with every mass set to 25 u, under restraints that keep the channel whole, its back bonds free of anions, the anions apart and the film unpolarised. Then r²SCAN relaxed it for up to about eight steps at one k-point, with the channel's inner planes held, and lined up the two sides by the potentials at their atoms. The insulator's edges are medians over 6 cells of the glass alone, which PET-MAD quenched and r²SCAN relaxed. They are from PBE0 with 1/ε∞ of exact exchange, in one snapshot of PET-MAD's zero-point and 300 K vibrations. The channel's edges are HSE06's at r²SCAN's lattice, with the valence edge raised as spin–orbit coupling raises r²SCAN's. The code is our DFT code, but for the channel's lattice and spin–orbit shift and the glass's ε∞, which are VASP's.", "check_against_measurements": {"summary": "This method failed its check, against internal photoemission from one group on 12 channels and photoemission from seven groups on silicon. Between channels, a change in the insulator's conduction edge over the channel's valence edge was 0.68 eV off (root mean square), where 0.5 was allowed and predicting no change gives 0.70. A change of insulator was 0.69 eV off for electrons, against 0.64, and 0.87 for holes, against 0.92. Without silica, both were about twice as far off as predicting no change. Against internal photoemission, the conduction edges of insulators other than silica lay 0.5 eV too low on silicon, on average, and 0.5 eV too high on germanium. Barriers for holes were 0.7 eV too high on average, and Al₂O₃'s and HfO₂'s on silicon 0.9 to 2.3 eV too high. Nine of the alloy channels weren't compared, SiGe among them. The channel's gap, which the barrier for electrons subtracts, is unchecked, as are the density, the permittivity and the bonds.", "properties": {}}, "caveats": ["The potential feels no long-range field, and it sets where the ions near the interface end up, and so the interface's dipole. Melting eight pairs again in r²SCAN moved their mean barriers by up to 0.7 eV, and the standard errors leave that out.", "A stack has a gap if r²SCAN gives it over 0.3 eV at its one k-point. The others are averaged in, and the mean is unsound if they are the majority.", "By our own rule, a cell is partly crystallised if its cations' strongest Bragg peak is over half a perfect crystal's. Glassy ones have 0.15 to 0.4 of it, and some lie between.", "The hybrid's gaps of these glasses can miss those of real films by about 2 eV either way. Silica's is 9.9 eV against a measured 8.9 (Afanas'ev and Stesmans, 2000)."], "this_stack": {"electron_barrier_ev": 0.591, "hole_barrier_ev": 2.394, "r2scan_gap_at_one_k_point_ev": 1.917}, "mean_of_all_stacks": {"electron_barrier_ev": 0.636, "hole_barrier_ev": 2.348, "percent_with_a_gap": 100.0}, "partly_crystallised": false, "strongest_bragg_peak_of_the_cations": 0.442, "mean_atom_of_the_channel_faces": {"bonds_to_insulator_anions": 2.0, "bonds_to_insulator_cations": 0.062, "bonds_along_the_face": 0.0, "share_with_under_four_bonds": 0.0}, "largest_force_left_ev_angstrom": 0.521, "quench_ps": 13.8, "structure_from_learned_potential": {"lattice_angstrom": [[11.347, 0.0, 0.0], [0.0, 11.347, 0.0], [0.0, 0.0, 30.659]], "sites_fractional": [["Al", 0.0259, 0.0258, 0.4735], ["Ga", 0.2136, 0.2489, 0.4539], ["Al", 0.0321, 0.5314, 0.457], ["Ga", 0.2371, 0.7516, 0.4537], ["Al", 0.5201, 0.0129, 0.4697], ["Ga", 0.7281, 0.2213, 0.4689], ["Al", 0.5277, 0.5292, 0.4753], ["Ga", 0.754, 0.7158, 0.4681], ["As", 0.1136, 0.3835, 0.4066], ["As", 0.3742, 0.1259, 0.422], ["As", 0.117, 0.8923, 0.4157], ["As", 0.3862, 0.6268, 0.4202], ["As", 0.6142, 0.3711, 0.4234], ["As", 0.8716, 0.1138, 0.4222], ["As", 0.6299, 0.8691, 0.4236], ["As", 0.8784, 0.6239, 0.4132], ["Al", 0.9876, 0.2418, 0.37], ["Ga", 0.2537, 0.0046, 0.3705], ["Al", 0.0001, 0.7554, 0.3696], ["Ga", 0.2586, 0.5055, 0.3693], ["Al", 0.4979, 0.2513, 0.3727], ["Ga", 0.7497, 0.9938, 0.3734], ["Al", 0.505, 0.7536, 0.3723], ["Ga", 0.7445, 0.4917, 0.3727], ["As", 0.1246, 0.125, 0.3238], ["As", 0.3754, 0.375, 0.3238], ["As", 0.1246, 0.625, 0.3238], ["As", 0.3754, 0.875, 0.3238], ["As", 0.6246, 0.125, 0.3238], ["As", 0.8754, 0.375, 0.3238], ["As", 0.6246, 0.625, 0.3238], ["As", 0.8754, 0.875, 0.3238], ["Al", 0.0, 0.0, 0.2776], ["Ga", 0.25, 0.25, 0.2776], ["Al", 0.0, 0.5, 0.2776], ["Ga", 0.25, 0.75, 0.2776], ["Al", 0.5, 0.0, 0.2776], ["Ga", 0.75, 0.25, 0.2776], ["Al", 0.5, 0.5, 0.2776], ["Ga", 0.75, 0.75, 0.2776], ["As", 0.1246, 0.375, 0.2313], ["As", 0.3754, 0.125, 0.2313], ["As", 0.1246, 0.875, 0.2313], ["As", 0.3754, 0.625, 0.2313], ["As", 0.6246, 0.375, 0.2313], ["As", 0.8754, 0.125, 0.2313], ["As", 0.6246, 0.875, 0.2313], ["As", 0.8754, 0.625, 0.2313], ["Al", 0.0, 0.25, 0.1851], ["Ga", 0.25, 0.0, 0.1851], ["Al", 0.0, 0.75, 0.1851], ["Ga", 0.25, 0.5, 0.1851], ["Al", 0.5, 0.25, 0.1851], ["Ga", 0.75, 0.0, 0.1851], ["Al", 0.5, 0.75, 0.1851], ["Ga", 0.75, 0.5, 0.1851], ["As", 0.1246, 0.125, 0.1388], ["As", 0.3754, 0.375, 0.1388], ["As", 0.1246, 0.625, 0.1388], ["As", 0.3754, 0.875, 0.1388], ["As", 0.6246, 0.125, 0.1388], ["As", 0.8754, 0.375, 0.1388], ["As", 0.6246, 0.625, 0.1388], ["As", 0.8754, 0.875, 0.1388], ["Al", 0.9976, 0.0111, 0.0917], ["Ga", 0.2473, 0.2493, 0.0894], ["Al", 0.0058, 0.4964, 0.0913], ["Ga", 0.2474, 0.7521, 0.093], ["Al", 0.5046, 0.9964, 0.0906], ["Ga", 0.7426, 0.2587, 0.0912], ["Al", 0.4962, 0.5083, 0.09], ["Ga", 0.7492, 0.7492, 0.0914], ["As", 0.1153, 0.3698, 0.0388], ["As", 0.3905, 0.1352, 0.0439], ["As", 0.139, 0.8945, 0.0479], ["As", 0.3604, 0.6303, 0.0431], ["As", 0.6278, 0.3953, 0.0419], ["As", 0.8748, 0.1435, 0.0441], ["As", 0.6123, 0.8577, 0.0415], ["As", 0.897, 0.6373, 0.0474], ["Al", 0.9536, 0.2931, 0.9875], ["Ga", 0.2792, 0.997, 0.9989], ["Al", 0.0153, 0.7814, 0.0011], ["Ga", 0.2602, 0.4796, 0.9948], ["Al", 0.4948, 0.2786, 0.9947], ["Ga", 0.7729, 0.9779, 0.0135], ["Al", 0.4359, 0.7469, 0.9816], ["Ga", 0.7753, 0.5198, 0.0], ["O", 0.1353, 0.608, 0.8285], ["N", 0.3813, 0.1821, 0.6511], ["O", 0.6586, 0.8839, 0.566], ["O", 0.1445, 0.6038, 0.5654], ["Zr", 0.6215, 0.2835, 0.8945], ["O", 0.4925, 0.849, 0.694], ["Zr", 0.0179, 0.299, 0.5297], ["O", 0.9083, 0.4575, 0.8354], ["O", 0.758, 0.6354, 0.9462], ["O", 0.8025, 0.3091, 0.8823], ["O", 0.7276, 0.9778, 0.9531], ["O", 0.3804, 0.123, 0.5566], ["Zr", 0.7984, 0.8121, 0.9346], ["Zr", 0.7791, 0.2512, 0.5754], ["O", 0.3594, 0.393, 0.5887], ["Zr", 0.0805, 0.7492, 0.5368], ["O", 0.201, 0.3652, 0.4977], ["Zr", 0.2892, 0.9406, 0.8957], ["O", 0.3849, 0.8901, 0.9635], ["N", 0.8214, 0.299, 0.5113], ["O", 0.1041, 0.9537, 0.8842], ["N", 0.5674, 0.1958, 0.9511], ["O", 0.9718, 0.1284, 0.8528], ["O", 0.6657, 0.3082, 0.7147], ["Zr", 0.5061, 0.7276, 0.7451], ["O", 0.6152, 0.1827, 0.5866], ["O", 0.4681, 0.5851, 0.8578], ["Hf", 0.1048, 0.1392, 0.9019], ["N", 0.4723, 0.6342, 0.9434], ["O", 0.8336, 0.9746, 0.6097], ["Zr", 0.7676, 0.5261, 0.7968], ["Zr", 0.906, 0.4947, 0.6365], ["O", 0.529, 0.8057, 0.8044], ["O", 0.0265, 0.9456, 0.5236], ["O", 0.1792, 0.8371, 0.5892], ["Zr", 0.8328, 0.4917, 0.8985], ["N", 0.6582, 0.612, 0.7443], ["O", 0.6482, 0.8268, 0.8959], ["O", 0.9735, 0.986, 0.7705], ["O", 0.2651, 0.0638, 0.7187], ["O", 0.1451, 0.3351, 0.5763], ["O", 0.9655, 0.6508, 0.6659], ["O", 0.0556, 0.3261, 0.8103], ["O", 0.6872, 0.3564, 0.8069], ["O", 0.2287, 0.0534, 0.9448], ["Zr", 0.552, 0.0214, 0.5661], ["Zr", 0.5152, 0.4821, 0.5819], ["O", 0.2294, 0.3635, 0.6984], ["O", 0.4706, 0.6455, 0.596], ["Zr", 0.3485, 0.2422, 0.7253], ["N", 0.0029, 0.5587, 0.9009], ["O", 0.8962, 0.6446, 0.7602], ["O", 0.8615, 0.4083, 0.9679], ["O", 0.0075, 0.2028, 0.9476], ["Hf", 0.3178, 0.6335, 0.83], ["O", 0.4448, 0.2267, 0.7926], ["Zr", 0.8828, 0.2777, 0.8212], ["O", 0.4478, 0.3133, 0.878], ["O", 0.8193, 0.599, 0.5845], ["O", 0.3925, 0.3811, 0.9742], ["O", 0.4488, 0.947, 0.5146], ["Zr", 0.5819, 0.2194, 0.6557], ["Zr", 0.7999, 0.4963, 0.5284], ["O", 0.7595, 0.5248, 0.6715], ["O", 0.0461, 0.9601, 0.6577], ["Zr", 0.7995, 0.7777, 0.5779], ["Zr", 0.5875, 0.4834, 0.6996], ["Zr", 0.2922, 0.9514, 0.5549], ["Zr", 0.247, 0.4708, 0.5454], ["Hf", 0.3125, 0.2627, 0.8375], ["O", 0.7711, 0.2621, 0.6436], ["O", 0.2395, 0.5163, 0.9353], ["O", 0.0241, 0.1775, 0.7186], ["Hf", 0.8015, 0.6813, 0.7036], ["O", 0.7892, 0.0733, 0.6978], ["N", 0.4616, 0.6126, 0.6881], ["O", 0.9079, 0.3886, 0.5824], ["O", 0.7592, 0.8528, 0.7208], ["O", 0.8855, 0.8628, 0.99], ["Zr", 0.0754, 0.7217, 0.8894], ["O", 0.5498, 0.3949, 0.6412], ["O", 0.2626, 0.7678, 0.8729], ["O", 0.4289, 0.4979, 0.5195], ["N", 0.6682, 0.5909, 0.4953], ["O", 0.9719, 0.3776, 0.6786], ["O", 0.7891, 0.9276, 0.8237], ["Zr", 0.3953, 0.0016, 0.6721], ["Zr", 0.0937, 0.0105, 0.7181], ["Zr", 0.7257, 0.9407, 0.6586], ["O", 0.0861, 0.7557, 0.9524], ["O", 0.4414, 0.4034, 0.7277], ["O", 0.6218, 0.4542, 0.9129], ["Zr", 0.7932, 0.9935, 0.7605], ["O", 0.2366, 0.8221, 0.51], ["O", 0.622, 0.1048, 0.4973], ["Zr", 0.9667, 0.9472, 0.8396], ["O", 0.6711, 0.4118, 0.5641], ["O", 0.871, 0.7398, 0.5156], ["O", 0.944, 0.1581, 0.5685], ["O", 0.1713, 0.2954, 0.8847], ["Zr", 0.0832, 0.3526, 0.7428], ["O", 0.6212, 0.0349, 0.7819], ["O", 0.975, 0.8019, 0.5932], ["O", 0.0924, 0.8121, 0.7217], ["O", 0.5778, 0.0289, 0.643], ["O", 0.1206, 0.6464, 0.4772], ["O", 0.5124, 0.1473, 0.7151], ["N", 0.7381, 0.5984, 0.8531], ["Zr", 0.6092, 0.2174, 0.7708], ["O", 0.9783, 0.4703, 0.5055], ["Zr", 0.0653, 0.6881, 0.7687], ["O", 0.8928, 0.3708, 0.756], ["Zr", 0.1084, 0.7786, 0.6518], ["O", 0.0499, 0.8021, 0.8193], ["Zr", 0.3026, 0.5335, 0.713], ["O", 0.8006, 0.1733, 0.7732], ["O", 0.2858, 0.4563, 0.8463], ["O", 0.915, 0.8223, 0.8889], ["Zr", 0.6003, 0.6446, 0.8959], ["Zr", 0.3994, 0.4768, 0.9144], ["O", 0.0939, 0.1631, 0.4867], ["N", 0.3413, 0.6548, 0.7651], ["O", 0.4602, 0.9587, 0.8802], ["O", 0.2333, 0.2699, 0.7745], ["Zr", 0.3959, 0.7346, 0.6455], ["Zr", 0.0087, 0.9986, 0.5893], ["O", 0.27, 0.1, 0.8599], ["Zr", 0.2876, 0.2209, 0.597], ["O", 0.4137, 0.9212, 0.6029], ["Zr", 0.5702, 0.0292, 0.9312], ["O", 0.1289, 0.5307, 0.7435], ["O", 0.2392, 0.6453, 0.6609], ["O", 0.1766, 0.0739, 0.5871], ["O", 0.7457, 0.7655, 0.6449], ["Zr", 0.8514, 0.2547, 0.7048], ["O", 0.2724, 0.8711, 0.6661], ["Zr", 0.0973, 0.4503, 0.86], ["Zr", 0.605, 0.933, 0.8373], ["O", 0.6358, 0.0975, 0.875]]}, "structure_after_r2scan": {"lattice_angstrom": [[11.347, 0.0, 0.0], [0.0, 11.347, 0.0], [0.0, 0.0, 30.659]], "sites_fractional": [["Al", 0.0277, 0.0185, 0.4726], ["Ga", 0.2147, 0.2464, 0.4528], ["Al", 0.0267, 0.523, 0.4559], ["Ga", 0.2348, 0.7425, 0.455], ["Al", 0.5152, 0.0003, 0.4704], ["Ga", 0.7237, 0.2049, 0.4724], ["Al", 0.5258, 0.5279, 0.4778], ["Ga", 0.7559, 0.7037, 0.4671], ["As", 0.1141, 0.3789, 0.4054], ["As", 0.3753, 0.1223, 0.4228], ["As", 0.1203, 0.8863, 0.4158], ["As", 0.3857, 0.6225, 0.4211], ["As", 0.6156, 0.3664, 0.4266], ["As", 0.8692, 0.1087, 0.4227], ["As", 0.6302, 0.8622, 0.4241], ["As", 0.8776, 0.6194, 0.4113], ["Al", 0.9849, 0.2387, 0.37], ["Ga", 0.2532, 0.0031, 0.3705], ["Al", 0.9996, 0.7543, 0.3693], ["Ga", 0.2576, 0.5041, 0.3693], ["Al", 0.4986, 0.2507, 0.3735], ["Ga", 0.7472, 0.9908, 0.3731], ["Al", 0.5027, 0.7511, 0.3724], ["Ga", 0.7417, 0.4879, 0.3725], ["As", 0.1246, 0.125, 0.3238], ["As", 0.3754, 0.375, 0.3238], ["As", 0.1246, 0.625, 0.3238], ["As", 0.3754, 0.875, 0.3238], ["As", 0.6246, 0.125, 0.3238], ["As", 0.8754, 0.375, 0.3238], ["As", 0.6246, 0.625, 0.3238], ["As", 0.8754, 0.875, 0.3238], ["Al", 0.0, 0.0, 0.2776], ["Ga", 0.25, 0.25, 0.2776], ["Al", 0.0, 0.5, 0.2776], ["Ga", 0.25, 0.75, 0.2776], ["Al", 0.5, 0.0, 0.2776], ["Ga", 0.75, 0.25, 0.2776], ["Al", 0.5, 0.5, 0.2776], ["Ga", 0.75, 0.75, 0.2776], ["As", 0.1246, 0.375, 0.2313], ["As", 0.3754, 0.125, 0.2313], ["As", 0.1246, 0.875, 0.2313], ["As", 0.3754, 0.625, 0.2313], ["As", 0.6246, 0.375, 0.2313], ["As", 0.8754, 0.125, 0.2313], ["As", 0.6246, 0.875, 0.2313], ["As", 0.8754, 0.625, 0.2313], ["Al", 0.0, 0.25, 0.1851], ["Ga", 0.25, 0.0, 0.1851], ["Al", 0.0, 0.75, 0.1851], ["Ga", 0.25, 0.5, 0.1851], ["Al", 0.5, 0.25, 0.1851], ["Ga", 0.75, 0.0, 0.1851], ["Al", 0.5, 0.75, 0.1851], ["Ga", 0.75, 0.5, 0.1851], ["As", 0.1246, 0.125, 0.1388], ["As", 0.3754, 0.375, 0.1388], ["As", 0.1246, 0.625, 0.1388], ["As", 0.3754, 0.875, 0.1388], ["As", 0.6246, 0.125, 0.1388], ["As", 0.8754, 0.375, 0.1388], ["As", 0.6246, 0.625, 0.1388], ["As", 0.8754, 0.875, 0.1388], ["Al", 0.0014, 0.007, 0.0911], ["Ga", 0.2467, 0.2488, 0.0901], ["Al", 0.0076, 0.4938, 0.0915], ["Ga", 0.2506, 0.7491, 0.0926], ["Al", 0.5042, 0.9945, 0.0915], ["Ga", 0.746, 0.2553, 0.0918], ["Al", 0.4988, 0.5053, 0.0895], ["Ga", 0.752, 0.7452, 0.0926], ["As", 0.1144, 0.3646, 0.0388], ["As", 0.387, 0.1301, 0.0456], ["As", 0.1413, 0.8885, 0.0466], ["As", 0.3667, 0.6294, 0.0422], ["As", 0.6323, 0.3882, 0.0426], ["As", 0.8739, 0.1361, 0.0442], ["As", 0.613, 0.8518, 0.0444], ["As", 0.8969, 0.6338, 0.0481], ["Al", 0.9526, 0.2811, 0.988], ["Ga", 0.2847, 0.9909, 0.9984], ["Al", 0.011, 0.7762, 0.0014], ["Ga", 0.2618, 0.4768, 0.9977], ["Al", 0.4967, 0.2662, 0.9976], ["Ga", 0.7701, 0.971, 0.0134], ["Al", 0.4633, 0.7501, 0.984], ["Ga", 0.7786, 0.513, 0.0005], ["O", 0.117, 0.5977, 0.8293], ["N", 0.3791, 0.1711, 0.6517], ["O", 0.6711, 0.8874, 0.5766], ["O", 0.1367, 0.595, 0.5645], ["Zr", 0.6072, 0.2685, 0.8952], ["O", 0.4711, 0.8353, 0.6998], ["Zr", 0.0201, 0.2904, 0.5269], ["O", 0.8949, 0.4397, 0.837], ["O", 0.7704, 0.6223, 0.948], ["O", 0.7889, 0.2926, 0.8834], ["O", 0.7099, 0.9613, 0.9556], ["O", 0.3815, 0.1087, 0.5588], ["Zr", 0.7913, 0.7974, 0.9356], ["Zr", 0.8023, 0.2115, 0.5819], ["O", 0.3565, 0.3783, 0.5879], ["Zr", 0.0686, 0.7402, 0.5352], ["O", 0.1939, 0.3664, 0.4962], ["Zr", 0.278, 0.9284, 0.8929], ["O", 0.4096, 0.8959, 0.9657], ["N", 0.8167, 0.2713, 0.5165], ["O", 0.0945, 0.9419, 0.8824], ["N", 0.5558, 0.1804, 0.9518], ["O", 0.9587, 0.1142, 0.854], ["O", 0.6549, 0.2938, 0.7142], ["Zr", 0.4969, 0.7117, 0.7491], ["O", 0.6263, 0.1642, 0.5915], ["O", 0.4459, 0.5616, 0.8612], ["Hf", 0.0959, 0.1256, 0.9011], ["N", 0.5019, 0.6454, 0.9421], ["O", 0.837, 0.0288, 0.6109], ["Zr", 0.76, 0.5114, 0.7958], ["Zr", 0.8881, 0.4637, 0.6369], ["O", 0.5358, 0.7668, 0.8146], ["O", 0.0266, 0.9377, 0.5224], ["O", 0.1579, 0.8301, 0.5893], ["Zr", 0.8213, 0.4767, 0.9004], ["N", 0.6498, 0.5986, 0.7453], ["O", 0.6503, 0.8268, 0.8934], ["O", 0.9613, 0.9728, 0.7684], ["O", 0.2544, 0.0501, 0.7173], ["O", 0.145, 0.325, 0.5746], ["O", 0.9542, 0.632, 0.6651], ["O", 0.0374, 0.3056, 0.8087], ["O", 0.6774, 0.342, 0.8061], ["O", 0.2241, 0.0336, 0.9441], ["Zr", 0.5496, 0.0143, 0.5664], ["Zr", 0.5101, 0.4696, 0.5836], ["O", 0.2222, 0.3501, 0.6997], ["O", 0.4688, 0.6345, 0.6004], ["Zr", 0.3377, 0.2277, 0.7269], ["N", 0.9968, 0.5398, 0.9013], ["O", 0.886, 0.6307, 0.7588], ["O", 0.8589, 0.3952, 0.969], ["O", 0.006, 0.1879, 0.9489], ["Hf", 0.2994, 0.6105, 0.8311], ["O", 0.4365, 0.2146, 0.7943], ["Zr", 0.8663, 0.2605, 0.8221], ["O", 0.4349, 0.312, 0.8805], ["O", 0.8129, 0.5726, 0.5834], ["O", 0.3999, 0.3785, 0.9814], ["O", 0.4489, 0.932, 0.5163], ["Zr", 0.5696, 0.2049, 0.6569], ["Zr", 0.7881, 0.4635, 0.5287], ["O", 0.7426, 0.5181, 0.6705], ["O", 0.0304, 0.9415, 0.6579], ["Zr", 0.7866, 0.7438, 0.5729], ["Zr", 0.5787, 0.4702, 0.7014], ["Zr", 0.2901, 0.934, 0.5568], ["Zr", 0.2443, 0.4639, 0.5456], ["Hf", 0.3055, 0.2558, 0.8389], ["O", 0.7825, 0.284, 0.6439], ["O", 0.2599, 0.5187, 0.9386], ["O", 0.0114, 0.162, 0.7173], ["Hf", 0.7963, 0.6705, 0.7003], ["O", 0.7652, 0.0709, 0.6958], ["N", 0.4526, 0.6005, 0.6923], ["O", 0.9096, 0.3699, 0.5808], ["O", 0.7555, 0.8442, 0.7153], ["O", 0.8822, 0.8585, 0.989], ["Zr", 0.0643, 0.7059, 0.89], ["O", 0.5408, 0.3807, 0.6427], ["O", 0.25, 0.7518, 0.8731], ["O", 0.4245, 0.496, 0.5211], ["N", 0.6676, 0.5883, 0.4988], ["O", 0.971, 0.3691, 0.6822], ["O", 0.7792, 0.9171, 0.8211], ["Zr", 0.3852, 0.9856, 0.6726], ["Zr", 0.0828, 0.9955, 0.7171], ["Zr", 0.7274, 0.9366, 0.6501], ["O", 0.0764, 0.743, 0.9523], ["O", 0.431, 0.3905, 0.7301], ["O", 0.6186, 0.4394, 0.9147], ["Zr", 0.7813, 0.9791, 0.7572], ["O", 0.2335, 0.8086, 0.5119], ["O", 0.6157, 0.0891, 0.5005], ["Zr", 0.9555, 0.9339, 0.8382], ["O", 0.6547, 0.3946, 0.5626], ["O", 0.875, 0.7329, 0.5137], ["O", 0.9711, 0.1492, 0.5656], ["O", 0.1581, 0.2839, 0.8836], ["Zr", 0.0744, 0.3378, 0.7429], ["O", 0.6068, 0.014, 0.7791], ["O", 0.9504, 0.7973, 0.5908], ["O", 0.0816, 0.7959, 0.7205], ["O", 0.5666, 0.0104, 0.6453], ["O", 0.1131, 0.6393, 0.4768], ["O", 0.5003, 0.134, 0.7166], ["N", 0.7297, 0.5845, 0.853], ["Zr", 0.5979, 0.2011, 0.7705], ["O", 0.9621, 0.4549, 0.5011], ["Zr", 0.0537, 0.6749, 0.7684], ["O", 0.8779, 0.3579, 0.7566], ["Zr", 0.0973, 0.7602, 0.6518], ["O", 0.0416, 0.7927, 0.8171], ["Zr", 0.2944, 0.519, 0.7153], ["O", 0.7869, 0.157, 0.7735], ["O", 0.2615, 0.4346, 0.8339], ["O", 0.9057, 0.8092, 0.8884], ["Zr", 0.5853, 0.6569, 0.8813], ["Zr", 0.4249, 0.4802, 0.9247], ["O", 0.0967, 0.1565, 0.4845], ["N", 0.3328, 0.6426, 0.7678], ["O", 0.4495, 0.94, 0.8779], ["O", 0.2205, 0.2462, 0.7748], ["Zr", 0.3878, 0.7206, 0.6485], ["Zr", 0.0099, 0.9857, 0.589], ["O", 0.2607, 0.089, 0.8605], ["Zr", 0.2835, 0.2089, 0.5972], ["O", 0.4073, 0.9001, 0.6044], ["Zr", 0.5547, 0.0118, 0.932], ["O", 0.1213, 0.5152, 0.746], ["O", 0.2302, 0.6309, 0.6625], ["O", 0.1795, 0.0576, 0.5908], ["O", 0.7516, 0.7583, 0.6413], ["Zr", 0.8425, 0.2439, 0.7059], ["O", 0.2596, 0.8568, 0.6652], ["Zr", 0.0808, 0.433, 0.8562], ["Zr", 0.5978, 0.926, 0.8368], ["O", 0.6193, 0.0863, 0.8738]]}, "definitions": "The barrier for holes is the channel's valence edge less the insulator's, and that for electrons is the insulator's conduction edge less the channel's. By our own rule, the glass's valence edge passes over one filled level for every 20 anions, which in oxides usually puts it 0.2 to 0.7 eV under the highest, and with nitrogen can put it further. Its conduction edge passes over up to as many empty levels that are spread over fewer than ten atoms.", "run_times": ["r²SCAN and HSE06 on the channel's crystal in our DFT code (8 atoms): 41 s on 16 vCPUs (AMD EPYC).", "melt, quench and vibrations of the glass with PET-MAD, 6 runs (99 atoms): 1,771 to 2,598 s each on 4 vCPUs (AMD EPYC).", "r²SCAN relaxation of the glass in our DFT code, 6 runs (99 atoms): 144 to 706 s each on 16 vCPUs (AMD EPYC, Intel Xeon).", "levels of the glass in our DFT code, once with HSE06 and twice with dielectric-dependent PBE0, 6 runs (99 atoms): 232 to 446 s each on 16 vCPUs (AMD EPYC, Intel Xeon).", "melt and quench of the insulator on the channel with PET-MAD, 10 runs (227 atoms): 997 to 1,255 s each on 16 vCPUs (AMD EPYC).", "r²SCAN relaxation of the stack in our DFT code, 10 runs (227 atoms): 171 to 513 s each on 16 vCPUs (AMD EPYC, Intel Xeon)."]}